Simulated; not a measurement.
{"formula": "AuRhSe2", "space_group": "R-3m", "property": "refractive index and optical absorption", "method": {"name": "r²SCAN by independent particles, moved to HSE06's gap, without excitons, local fields, phonons or spin–orbit coupling", "program": "dft", "known_error": "In our tests on 54 crystals with direct gaps over 1.2 eV, it missed the refractive index measured below the gap by 3% on average, while Abbe numbers were about a quarter too high, and absorption near the edge was often only half the measured."}, "notes": ["The onsets share the error of HSE06's gap. In our tests on 13 compounds of Ru, Rh or Os without moments, to which it gave under 2.3 eV, HSE06's gap was always wider than the measured one, by 0.35 eV on average.", "Coordinates of k are in the reciprocal axes of the conventional cell.", "The remaining notes are on the crystal's structure and ground state.", "With spin–orbit coupling a gap in r²SCAN is usually too narrow, so it needn't be nearer the real one than the gap without."], "caution": "Some of these results are doubtful; see the notes after them.", "values": {"refractive_index_at_long_wavelengths": 3.4, "electronic_permittivity": 11.5, "refractive_index_at_589_nm": 4.49, "refractive_index_at_589_nm_by_polarisation": {"across c": 4.29, "along c": 4.91}, "birefringence_at_long_wavelengths": 0.3, "birefringence_at_589_nm": 0.626, "abbe_number": null, "onset_of_direct_absorption_at_1_per_μm_eV": 1.98, "onset_above_band_gap_eV": 1.14, "onset_of_direct_absorption_at_10_per_μm_eV": 2.06, "direct_absorption_at_589_nm_per_μm": 12, "efficiency_of_an_ideal_solar_cell_0.5_μm_thick_by_direct_absorption_percent": 7.2}, "structure": {"cell": {"a": 3.721, "c": 21.993}, "sites": [["Au", "3a", 0, 0, 0], ["Rh", "3b", 0, 0, 0.5], ["Se", "6c", 0, 0, 0.11]], "relaxed_in": "r²SCAN", "starting_structure": "a calculated one from the Alexandria database"}, "ground_state": {"method": "r²SCAN", "program": "dft", "energy_above_hull_meV_per_atom": 15, "magnetic_order": "none"}, "notes_on_the_results": {"notes": ["Every transition is moved up by 0.85 eV, which makes the least direct gap 1.98 eV, as in HSE06. The band gap in HSE06 is 0.84 eV, and without phonons nothing is absorbed between the two.", "The transition across r²SCAN's least direct gap, at a point near k = (0, 0.28, 0.88), is allowed: its Kane energy 2|p|²/m is 1.23 eV, as a mean over polarisations (0.23 across c and 3.2 along c).", "Up to 9 eV, the mean ε₂, smoothed, has peaks of 17 at 3.4 eV, 11 at 4.4 eV and 11 at 5.6 eV.", "Light of 589 nm lies above the direct gap, so the index there is the real part of a complex one, which we haven't tested and which can change fast with the wavelength. The mean index rises by 0.0726 from 656 to 486 nm, for an Abbe number of 48.1, which doesn't count, since the crystal absorbs at or near those wavelengths.", "Sunlight (AM1.5G) offers 52.6 mA/cm² above the band gap of 0.84 eV, of which a film 500 nm thick on a mirror, with no reflection at its front, absorbs 15.1 by direct transitions. With only the radiative loss of a perfect absorber with that gap, a film's efficiency would be 7.2%. With so indirect a gap a real film also absorbs with a phonon's help, as silicon does, and could be far more efficient.", "Spin–orbit coupling, which is left out, narrows the least direct gap by 0.09 eV, and may move the onsets by as much.", "The remaining notes are on the crystal's structure and ground state.", "In r²SCAN, a gap as narrow as this crystal's is often half the real one, or less."]}, "run_times": {"this_property": ["HSE06 single point with band energies (4 atoms, 196 k-points, bands at 3 k-points): 23 s on 16 vCPUs (AMD EPYC).", "HSE06 single point (4 atoms, 196 k-points): 21 s on 16 vCPUs (AMD EPYC).", "r²SCAN single point with independent-particle optics, 2 runs (4 atoms, 400 k-points): 8 s (1 k-point for the optics, 12 empty bands) and 2.2 min (23 empty bands) on 4 vCPUs (AMD EPYC).", "Together these used 21 vCPU-minutes."]}}